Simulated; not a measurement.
{"material": "ZrO2 with Ba on 6.25% of the cation sites and compensating vacancies on 3.12% of the O sites, as a (111) film at -2% biaxial strain", "wanted": "its permittivity, stiffness and piezoelectric constants", "series": ["ZrO2 with n Ba on cation sites and n anion vacancies, in a cell of 32 formula units, as a (111) film at -2% strain: the number n changes", "Fluorite oxides with 2 Ba on cation sites and 2 anion vacancies, in a cell of 32 formula units, as a (111) film at -2% strain: the host changes", "ZrO2 with 2 X on cation sites and 2 anion vacancies, in a cell of 32 formula units, as a (111) film at -2% strain: the element X changes", "ZrO2 with 2 Ba on cation sites and 2 anion vacancies, in a cell of 32 formula units, as a (111) film: the strain changes"], "method": "Plane-wave PAW DFT in our DFT code, at 0 K, in a neutral periodic cell of 32 formula units, Zr30Ba2O62, with a smooth cutoff centred at 570 eV (510 in HSE06). Structures were searched with the learned potential PET-MAD, and relaxed on the forces of r²SCAN+rVV10. The cations are in one fixed quasi-random arrangement. Vacancies and guest anions are on the lowest sites that a search of each stress-free phase found. The search for the tetragonal phase leans against forms in which Hf and Zr lose their eighth bond, so such a form can lie lower. The film is a bulk cell with no surfaces, whose plane is held at this strain from the same composition's stress-free polar phase (positive is tensile). It can stretch and shear out of that plane. The other phases are clamped to that plane, each in the lowest of the orientations that fit it best. One that wasn't found may last in an orientation that fits less well. Values in r²SCAN, PBEsol and LDA are each relaxed again in that functional, on its own lattice. Gaps are between the last filled and the first empty level on four k-points that include Γ, after a search for lower electronic states, and HSE06's are on the r²SCAN+rVV10 structures. Optical permittivities and Born charges are by perturbation theory, on k-points that our DFT code refines. The ions' harmonic response, the stiffness and the Berry phases are by finite differences on the k-point (¼, ¼, ¼).", "definitions": "Permittivities are relative and at fixed strain, stiffnesses are at fixed field, and piezoelectric constants are the proper ones. All are those of one domain, with no part from moving walls, hopping defects or a change of phase. Axes 1, 2 and 3 are x, y and z, which lie along or near each cell's a, b and c. In the polar phase a is the long axis, and c points along the polarisation as counted from the fluorite structure. The tetragonal phase has a cell like the fluorite's, and its fourfold axis is that of its largest shift, which is usually a. d33f is along the normal of the film, with the plane across it clamped. A mean is a third of the trace. Stiffnesses are the slopes of the stress in the strained state, and C13 is that of σ3. The effective polar frequency is that at which one vibration with all the Born charges' strength would give the ions' part of the permittivity. The shifts are means along axis 3, for a field or a strain along it, and linearity is tested only there. Coordinations are Hoppe's effective ones.", "known_errors": ["Mean errors of r²SCAN+rVV10 against measurements at room temperature, with marks that were set beforehand: monoclinic and polar fluorites' static permittivity, 17% on 4 values (mark 25%); bulk yttria-stabilised zirconia's static permittivity, 21% on 4 values (mark 20%) and 44% on 1 change with doping, which misses; doped tetragonal and cubic films' static permittivity, 41% on 6 values (mark 25%), which misses; yttria-stabilised zirconia's optical permittivity, 9% on 1 value (mark 10%).", "For HfO2 and its alloys alone, the sizes were off by these amounts: static permittivity −31 to +145% (8 values).", "For ZrO2 and its alloys alone, the sizes were off by these amounts: static permittivity −11 to +27% (6 values); optical permittivity +9% (1 value).", "Laboratories differ by up to about half on these permittivities. Stiffnesses, piezoelectric constants, strained films and uncompensated vacancies weren't checked against measurements.", "Against denser k-meshes, in one or two doped cells, the semilocal permittivities, stiffnesses and e33 moved by 0.2% at most, and the shears' e by under 2%, but the one k-point splits tetragonal HfO2's two equal principal values by up to 6%.", "In 16 polar cells VASP, along our DFT code's patterns of shifts, differed on average by 2.9% in the ions' part of ε33, 3.7% in e33 and 0.6% in C33.", "In 3 doped hafnias, the standard deviation between two or three quasi-random arrangements was 0 to 2% in the monoclinic phase's mean static permittivity, 1 to 5% in the polar one's, 18 to 39% in the tetragonal one's and 7 to 43% in e33.", "In 5 doped zirconias, the standard deviation between two or three quasi-random arrangements was 0 to 1% in the monoclinic phase's mean static permittivity, 1 to 10% in the polar one's, 2 to 7% in the tetragonal one's and 3 to 32% in e33."], "doubts": ["Some of these results are doubtful; see the notes after them."], "phases": {"polar orthorhombic (Pca2₁)": {"mean_static_permittivity": {"r²SCAN+rVV10": 25.3, "r²SCAN": 26.7, "PBEsol": 28.3, "LDA": 24.5}, "static_permittivity_normal_to_the_film": {"r²SCAN+rVV10": 28.6, "r²SCAN": 29.9, "PBEsol": 32.1, "LDA": 27.1}, "static_permittivity_11_22_33": {"r²SCAN+rVV10": [21.7, 23.8, 30.4], "r²SCAN": [22.2, 25.1, 32.9], "PBEsol": [23.0, 26.1, 35.9], "LDA": [21.1, 23.7, 28.8]}, "mean_optical_permittivity": {"r²SCAN+rVV10": 5.0, "r²SCAN": 4.96, "PBEsol": 5.43, "LDA": 5.44}, "e33_C_per_m2": {"r²SCAN+rVV10": -2.88, "r²SCAN": -2.26, "PBEsol": -2.93, "LDA": -3.01}, "e31_C_per_m2": {"r²SCAN+rVV10": -1.64, "r²SCAN": -1.43, "PBEsol": -1.23, "LDA": -1.21}, "e32_C_per_m2": {"r²SCAN+rVV10": -3.01, "r²SCAN": -2.81, "PBEsol": -3.15, "LDA": -2.67}, "e15_C_per_m2": {"r²SCAN+rVV10": -0.39, "r²SCAN": -0.29, "PBEsol": -0.27, "LDA": -0.24}, "e24_C_per_m2": {"r²SCAN+rVV10": 0.53, "r²SCAN": 0.59, "PBEsol": 0.61, "LDA": 0.56}, "d33f_pm_per_V": {"r²SCAN+rVV10": -13.08, "r²SCAN": -12.11, "PBEsol": -16.48, "LDA": -8.8}, "C11_C22_C33_GPa": {"r²SCAN+rVV10": [367, 299, 297], "r²SCAN": [352, 316, 326], "PBEsol": [353, 299, 301], "LDA": [386, 310, 294]}, "C23_C13_C12_GPa": {"r²SCAN+rVV10": [87, 106, 137], "r²SCAN": [103, 111, 136], "PBEsol": [92, 115, 142], "LDA": [95, 123, 158]}, "C44_C55_C66_GPa": {"r²SCAN+rVV10": [85, 80, 102], "r²SCAN": [80, 71, 91], "PBEsol": [75, 68, 86], "LDA": [85, 86, 107]}, "gap_eV": {"r²SCAN+rVV10": 4.15, "r²SCAN": 4.22, "PBEsol": 3.69, "LDA": 3.6, "HSE06": 5.23}, "lattice_constants_A": {"r²SCAN+rVV10": [5.277, 5.016, 5.106], "r²SCAN": [5.294, 5.039, 5.131], "PBEsol": [5.263, 5.017, 5.103], "LDA": [5.218, 4.97, 5.048]}, "what_explains_them_in_r²SCAN+rVV10": {"angles_deg": [88.6, 88.5, 88.6], "volume_per_cation_site_A3": 33.76, "density_g_per_cm3": 6.154, "by_element": {"Ba": {"coordination": 6.8, "bond_A": 2.596, "bader_charge_e": 1.53, "mean_born_charge_e": 2.87, "shift_against_O_pm_per_MV_per_cm": 0.4, "shift_against_O_pm_per_percent_of_strain": -1.46}, "Zr": {"coordination": 6.5, "bond_A": 2.126, "bader_charge_e": 2.67, "mean_born_charge_e": 5.33, "shift_against_O_pm_per_MV_per_cm": 1.14, "shift_against_O_pm_per_percent_of_strain": -1.9}, "O": {"coordination": 3.2, "bond_A": 2.127, "bader_charge_e": -1.34, "mean_born_charge_e": -2.67}}, "mean_stress_in_the_plane_GPa": -7.5, "anions'_mean_polar_shift_A": 0.313, "vacancies'_and_guest_anions'_sites": [{"what": "anion vacancy", "bonded_sites": ["Ba", "Zr", "Zr"], "nearest_dopant_A": 2.0}, {"what": "anion vacancy", "bonded_sites": ["Ba", "Zr", "Zr"], "nearest_dopant_A": 2.1}], "effective_polar_frequency_per_cm": 299, "ions'_part_of_the_permittivity_33": {"linear": 25.5, "between fields of ±1 MV/cm": 25.7}, "with_the_ions_clamped": {"e33_C_per_m2": 0.56, "C33_GPa": 409}, "ions'_part_of_e33_C_per_m2": {"linear": -3.44, "between strains of ±0.5%": -3.44}}}, "tetragonal (P4₂/nmc)": {"orientation": "It has its fourfold axis at about 55° to the film's normal.", "static_permittivity_normal_to_the_film": {"r²SCAN+rVV10": 38.5, "r²SCAN": 32.2, "PBEsol": 35.8, "LDA": 35.4}, "static_permittivity's_principal_values": {"r²SCAN+rVV10": [23.3, 39.5, 41.8], "r²SCAN": [23.1, 33.6, 36.9], "PBEsol": [24.5, 37.5, 43.0], "LDA": [25.7, 33.6, 37.8]}, "mean_optical_permittivity": {"r²SCAN+rVV10": 4.99, "r²SCAN": 4.95, "PBEsol": 5.44, "LDA": 5.49}, "gap_eV": {"r²SCAN+rVV10": 4.18, "r²SCAN": 4.22, "PBEsol": 3.69, "LDA": 3.6, "HSE06": 5.31}, "lattice_constants_A": {"r²SCAN+rVV10": [5.148, 5.101, 5.2], "r²SCAN": [5.162, 5.121, 5.23], "PBEsol": [5.137, 5.095, 5.191], "LDA": [5.087, 5.047, 5.105]}, "share_of_Hf_and_Zr_with_eight_bonds_of_those_that_vacancies_allow": {"r²SCAN+rVV10": 0.4, "r²SCAN": 0.22, "PBEsol": 0.27, "LDA": 0.62}, "what_explains_them_in_r²SCAN+rVV10": {"angles_deg": [86.6, 88.9, 89.1], "volume_per_cation_site_A3": 34.07, "density_g_per_cm3": 6.097, "by_element": {"Ba": {"coordination": 8.0, "bond_A": 2.628, "bader_charge_e": 1.54, "mean_born_charge_e": 2.78, "shift_against_O_pm_per_MV_per_cm": 0.67}, "Zr": {"coordination": 6.6, "bond_A": 2.139, "bader_charge_e": 2.68, "shift_against_O_pm_per_MV_per_cm": 0.78}, "O": {"coordination": 3.3, "bond_A": 2.144, "bader_charge_e": -1.35, "mean_born_charge_e": -2.7}}, "mean_stress_in_the_plane_GPa": -4.4, "anions'_mean_tetragonal_shift_along_a_b_c_A": [0.08, 0.02, 0.22], "vacancies'_and_guest_anions'_sites": [{"what": "anion vacancy", "bonded_sites": ["Ba", "Zr", "Zr", "Zr"], "nearest_dopant_A": 2.1, "nearest_vacancy_A": 5.6}, {"what": "anion vacancy", "bonded_sites": ["Zr", "Zr", "Zr", "Zr"], "nearest_dopant_A": 4.4, "nearest_vacancy_A": 5.6}], "effective_polar_frequency_per_cm": 246, "ions'_part_of_the_permittivity_33": {"linear": 19.5, "between fields of ±1 MV/cm": 19.6}}}, "monoclinic (P2₁/c)": {"orientation": "It has its long axis (when stress-free) at about 55° to the film's normal, its twofold axis at about 55° to the film's normal and the normal within its acute angle.", "mean_static_permittivity": {"r²SCAN+rVV10": 21.5, "r²SCAN": 21.8, "PBEsol": 22.3, "LDA": 21.0}, "static_permittivity_normal_to_the_film": {"r²SCAN+rVV10": 21.4, "r²SCAN": 21.8, "PBEsol": 22.4, "LDA": 21.2}, "static_permittivity's_principal_values": {"r²SCAN+rVV10": [17.3, 22.2, 25.0], "r²SCAN": [17.2, 22.4, 25.7], "PBEsol": [17.6, 22.9, 26.3], "LDA": [17.2, 21.6, 24.4]}, "mean_optical_permittivity": {"r²SCAN+rVV10": 4.89, "r²SCAN": 4.8, "PBEsol": 5.28, "LDA": 5.32}, "gap_eV": {"r²SCAN+rVV10": 4.13, "r²SCAN": 4.14, "PBEsol": 3.62, "LDA": 3.61, "HSE06": 5.18}, "lattice_constants_A": {"r²SCAN+rVV10": [5.172, 5.123, 5.33], "r²SCAN": [5.162, 5.166], "PBEsol": [5.144, 5.134, 5.351], "LDA": [5.117, 5.08, 5.266]}, "what_explains_them_in_r²SCAN+rVV10": {"angles_deg": [85.1, 87.3, 88.6], "volume_per_cation_site_A3": 35.13, "density_g_per_cm3": 5.914, "by_element": {"Ba": {"coordination": 6.1, "bond_A": 2.577, "bader_charge_e": 1.53, "mean_born_charge_e": 2.88, "shift_against_O_pm_per_MV_per_cm": 0.87}, "Zr": {"coordination": 6.3, "bond_A": 2.127, "bader_charge_e": 2.67, "mean_born_charge_e": 5.29, "shift_against_O_pm_per_MV_per_cm": 0.62}, "O": {"coordination": 3.2, "bond_A": 2.129, "bader_charge_e": -1.34, "mean_born_charge_e": -2.65}}, "mean_stress_in_the_plane_GPa": -2.5, "vacancies'_and_guest_anions'_sites": [{"what": "anion vacancy", "bonded_sites": ["Ba", "Zr", "Zr"], "nearest_dopant_A": 2.1, "nearest_vacancy_A": 7.2}, {"what": "anion vacancy", "bonded_sites": ["Ba", "Zr", "Zr"], "nearest_dopant_A": 2.1, "nearest_vacancy_A": 7.2}], "effective_polar_frequency_per_cm": 325, "ions'_part_of_the_permittivity_33": {"linear": 14.4, "between fields of ±1 MV/cm": 14.4}}}}, "changes": {"from": "ZrO2 with Ba on 6.25% of the cation sites and compensating vacancies on 3.12% of the O sites, as a (111) film at 0% biaxial strain", "the polar phase's static permittivity normal to the film": {"r²SCAN+rVV10": 1.9, "r²SCAN": 1.7, "PBEsol": 3.5, "LDA": 0.8, "methods_agree_on_the_sign": "yes"}, "the polar phase's e33, in C/m²": {"r²SCAN+rVV10": -1.13, "r²SCAN": -0.69, "PBEsol": -1.23, "LDA": -1.02, "methods_agree_on_the_sign": "yes"}, "the polar phase's d33 with its plane clamped, in pm/V": {"r²SCAN+rVV10": -8.08, "r²SCAN": -5.96, "PBEsol": -11.11, "LDA": -4.54, "methods_agree_on_the_sign": "yes"}, "the tetragonal phase's static permittivity normal to the film, with its fourfold axis at about 55° to the film's normal": {"methods_agree_on_the_sign": "yes", "note": "In at least one method the other case's tetragonal cell is far from its pure phase."}}, "r²SCAN+rVV10_structure_of_the_polar_phase": {"cell_A": [[10.552, 0.121, 0.129], [0.134, 10.03, 0.129], [0.134, 0.121, 10.211]], "fractional_positions": {"Ba": "0.0085 0.0385 0.0080; 0.7440 0.5296 0.7602", "Zr": "0.9805 0.9881 0.5039; 0.0197 0.7557 0.7557; 0.0190 0.7533 0.2498; 0.9904 0.4788 0.0001; 0.9817 0.4915 0.4989; 0.0075 0.2560 0.7379; 0.0135 0.2634 0.2728; 0.7662 0.9773 0.7445; 0.7649 0.9902 0.2521; 0.7452 0.7662 0.0220; 0.7339 0.7614 0.4908; 0.7677 0.4866 0.2477; 0.7297 0.2526 0.9992; 0.7298 0.2574 0.5022; 0.4855 0.9863 0.9959; 0.4814 0.9917 0.4962; 0.5001 0.7656 0.7404; 0.5156 0.7550 0.2489; 0.4918 0.4911 0.0042; 0.4854 0.4863 0.4997; 0.5164 0.2531 0.7488; 0.5166 0.2549 0.2508; 0.2570 0.9865 0.7521; 0.2651 0.9828 0.2516; 0.2363 0.7534 0.9988; 0.2290 0.7562 0.4996; 0.2591 0.4848 0.7400; 0.2667 0.4876 0.2466; 0.2561 0.2635 0.9867; 0.2358 0.2547 0.4945", "O": "0.8584 0.8337 0.8691; 0.8786 0.8360 0.6231; 0.8725 0.8535 0.3761; 0.8785 0.8410 0.1343; 0.9623 0.5802 0.8236; 0.8168 0.5878 0.5273; 0.9409 0.5750 0.2998; 0.8143 0.5754 0.0518; 0.8855 0.3171 0.8877; 0.8789 0.3512 0.6208; 0.8665 0.3511 0.3794; 0.8876 0.3398 0.1314; 0.9371 0.0700 0.7564; 0.8030 0.0734 0.5467; 0.9389 0.0831 0.2989; 0.7902 0.0817 0.0723; 0.6169 0.8618 0.8751; 0.6272 0.8895 0.6256; 0.6144 0.8915 0.3737; 0.6288 0.8968 0.1285; 0.5707 0.6543 0.5709; 0.6894 0.6643 0.3030; 0.5738 0.6562 0.0672; 0.6058 0.3693 0.8847; 0.6199 0.3829 0.6201; 0.6198 0.3945 0.3726; 0.6355 0.3890 0.1272; 0.6783 0.1402 0.8211; 0.5609 0.1520 0.5683; 0.6808 0.1594 0.3197; 0.5488 0.1556 0.0696; 0.3672 0.8555 0.8734; 0.3746 0.8545 0.6209; 0.3678 0.8475 0.3745; 0.3883 0.8522 0.1211; 0.4725 0.5888 0.8205; 0.3226 0.5897 0.5689; 0.4346 0.5819 0.3114; 0.3197 0.5823 0.0669; 0.3716 0.3652 0.8668; 0.3784 0.3478 0.6211; 0.3689 0.3522 0.3717; 0.3852 0.3504 0.1218; 0.4221 0.0908 0.8224; 0.3095 0.0859 0.5702; 0.4300 0.0858 0.3187; 0.2938 0.0806 0.0639; 0.1240 0.8799 0.8717; 0.1285 0.8942 0.6238; 0.1163 0.8921 0.3773; 0.1456 0.8724 0.1357; 0.2047 0.6583 0.8132; 0.0690 0.6528 0.5727; 0.1865 0.6537 0.3250; 0.0752 0.6414 0.0726; 0.1276 0.3893 0.8740; 0.1321 0.3873 0.6233; 0.1218 0.3980 0.3740; 0.1323 0.3550 0.1208; 0.1717 0.1525 0.8273; 0.0585 0.1680 0.5379; 0.1853 0.1572 0.3099"}}, "notes_on_the_results": {"doubts": ["In every method the tetragonal cell has distorted with the cell's own period, and only 22 to 62% of the Hf and Zr that could have eight bonds keep them. That can halve its permittivity."]}, "run_times": ["one phase's search with PET-MAD, and its r²SCAN+rVV10 relaxations in our DFT code, 3 runs (94 atoms): 1,095 to 1,394 s each on 4 vCPUs (AMD EPYC).", "one phase's search with PET-MAD, and its r²SCAN+rVV10 relaxations in our DFT code, 3 runs (94 atoms): 1,840 to 4,560 s each on 8 vCPUs (AMD EPYC).", "one phase's r²SCAN+rVV10 relaxations in our DFT code as a clamped film, with starts and steps from PET-MAD, 3 runs (94 atoms): 260 to 561 s each on 8 vCPUs (Intel Xeon).", "r²SCAN+rVV10 relaxations and responses to fields and strains, for 3 phases, in our DFT code (94 atoms): 8,666 s on 16 vCPUs (Intel Xeon).", "the phases relaxed again in r²SCAN, in our DFT code, with steps from PET-MAD (94 atoms): 407 s on 8 vCPUs (Intel Xeon).", "r²SCAN relaxations and responses to fields and strains, for 3 phases, in our DFT code (94 atoms): 3,956 s on 16 vCPUs (Intel Xeon).", "the phases relaxed again in PBEsol, in our DFT code, with steps from PET-MAD (94 atoms): 261 s on 8 vCPUs (Intel Xeon).", "PBEsol relaxations and responses to fields and strains, for 3 phases, in our DFT code (94 atoms): 1,236 s on 16 vCPUs (Intel Xeon).", "the phases relaxed again in LDA, in our DFT code, with steps from PET-MAD (94 atoms): 264 s on 8 vCPUs (Intel Xeon).", "LDA relaxations and responses to fields and strains, for 3 phases, in our DFT code (94 atoms): 1,493 s on 16 vCPUs (Intel Xeon).", "HSE06 single points in our DFT code, with a search for lower electronic states (94 atoms): 24 s on one H100."]}